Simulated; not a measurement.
{"formula": "PdTe", "space_group": "R-3m", "property": "Bader charges", "method": {"name": "r²SCAN+rVV10, with Bader's analysis of the density", "program": "our DFT code", "known_error": "In our tests on over 100 crystals, our DFT code's and VASP's mean charges of an element differed by 0.01 e in the median, and by about 0.3 e at most, in perchlorates, where our DFT code's match a calculation with all the electrons."}, "notes": ["A Bader charge is not an oxidation state: in a salt it's usually smaller, and in an alloy it also counts how the atoms share the space.", "Our own script averages the atoms' charges, and gives any maximum of the density on a bond between two like atoms of a non-metal or metalloid to those atoms.", "Electrons between the atoms, as in an electride, count as an atom's unless the density has a maximum there.", "The values leave out spin–orbit coupling."], "structure": {"cell": {"a": 4.005, "c": 19.559}, "sites": [["Pd", "6c", 0, 0, 0.1314], ["Te", "6c", 0, 0, 0.4026]], "relaxed_in": "r²SCAN+rVV10", "starting_structure": "a calculated one from the Alexandria database"}, "values": {"mean_charges_e": {"Pd": -0.18, "Te": 0.18}, "mean_basin_volumes_Å3": {"Pd": 17.7, "Te": 27.6}}, "ground_state": {"method": "r²SCAN+rVV10", "program": "our DFT code", "energy_above_hull_meV_per_atom": 72, "magnetic_order": "none"}, "notes_on_the_results": {"notes": ["The remaining notes are on the crystal's structure and ground state.", "Another structure of this formula, a measured one (COD 1538227) in space group P6_3/mmc, lies 58 meV per atom below the crystal."]}, "run_times": {"this_property": ["Our DFT code, r²SCAN+rVV10 single point with Bader charges (4 atoms, 2,704 k-points): 27 s on 4 vCPUs (AMD EPYC)."]}}